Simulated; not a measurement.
{"formula": "YGaTeO6", "space_group": "P-31c", "property": "dielectric response", "method": {"name": "r²SCAN perturbation theory, at 0 K", "program": "dft", "known_error": "In our tests against measurements, in r²SCAN, electronic permittivities of main-group and closed-shell compounds were typically 4% too high (65 crystals), and static ones under 20 were 4% off (85, mostly measured at room temperature)."}, "notes": ["The indices and the reflectance, at normal incidence, hold well below the gap and above the vibrations, and the polarisability is by Clausius and Mossotti's relation. A single permittivity is a mean over directions, and the single index and the reflectance follow from the mean electronic permittivity. The principal indices are listed lowest first, and the birefringence is their spread.", "Tensors have x along a and y in the plane of a and b, and a Born tensor is that of the atom at its site's listed position, with a row for each direction of the field.", "The listed frequencies are harmonic, at Γ and transverse, with each degenerate set given once. Stability away from Γ wasn't calculated.", "The values leave out spin–orbit coupling.", "The remaining notes are on the crystal's structure and ground state.", "The gap in r²SCAN is typically 20 to 30% too narrow, by our tests."], "values": {"static_permittivity": 12.4, "electronic_permittivity": 3.63, "ionic_permittivity": 8.76, "refractive_index": 1.91, "principal_refractive_indices": [1.855, 1.932, 1.932], "birefringence": 0.077, "reflectance_below_the_gap": 0.097, "electronic_polarisability_Å3_per_formula_unit": 12.3, "static_permittivity_tensor": [[12.9, 0, 0], [0, 12.9, 0], [0, 0, 11.4]], "electronic_permittivity_tensor": [[3.73, 0, 0], [0, 3.73, 0], [0, 0, 3.44]], "born_charges_e": [{"site": "Y", "mean": 4.21, "tensor": [[3.95, -0.29, 0], [0.29, 3.95, 0], [0, 0, 4.72]]}, {"site": "Ga", "mean": 3.14, "tensor": [[3.55, 0, 0], [0, 3.55, 0], [0, 0, 2.31]]}, {"site": "Te", "mean": 5.01, "tensor": [[5.35, 0, 0], [0, 5.35, 0], [0, 0, 4.33]]}, {"site": "O", "mean": -2.06, "tensor": [[-2.06, -0.15, 0.19], [-0.15, -2.23, -0.65], [0.24, -0.72, -1.89]]}], "infrared_active_frequencies_cm-1": [142, 160, 172, 177, 219, 294, 320, 334, 411, 473, 504, 588, 632, 677], "permittivity_that_each_adds": [0.13, 0.13, 2.2, 1.51, 0.0, 1.62, 0.15, 0.03, 0.88, 0.58, 1.04, 0.06, 0.27, 0.16], "other_optical_frequencies_cm-1": [103, 142, 154, 238, 255, 308, 342, 342, 349, 381, 429, 518, 532, 598, 605, 607, 687, 728, 728, 751], "highest_polar_longitudinal_frequency_cm-1": 752}, "structure": {"cell": {"a": 5.101, "c": 9.781}, "sites": [["Y", "2b", 0, 0, 0], ["Ga", "2c", "1/3", "2/3", 0.25], ["Te", "2d", "2/3", "1/3", 0.25], ["O", "12i", 0.0085, 0.3665, 0.6402]], "relaxed_in": "r²SCAN", "starting_structure": "a calculated one from the Alexandria database"}, "ground_state": {"method": "r²SCAN", "program": "dft", "energy_above_hull_meV_per_atom": 0, "magnetic_order": "none"}, "notes_on_the_results": {"notes": ["Of the 8.76 that the ions add to the mean permittivity, 2.20 comes from the vibration at 172 cm⁻¹ (kinetic energy 75% Y and 11% O), 1.62 from that at 294 cm⁻¹ (51% O and 48% Ga) and 1.51 from that at 177 cm⁻¹ (58% Y and 33% O). The lowest vibration that adds 0.1 or more is at 142 cm⁻¹ (96% Y), and adds 0.13. The polar vibrations' mean frequency, weighted by what each adds and taken over inverse squares, is 229 cm⁻¹.", "The lowest optical vibration's kinetic energy is 44% Te, 30% O and 26% Ga, and the highest one's 83% O and 14% Te.", "The structure's symmetry forbids piezoelectricity."]}, "run_times": {"this_property": ["r²SCAN DFPT Γ-point phonons, permittivity and Born charges with their ground state (18 atoms, 48 k-points, further k-points of its own for the field's response): 31 s on 16 vCPUs (AMD EPYC)."]}}